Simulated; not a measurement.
{"series": "Reductive elimination of H–OtBu from MH(OtBu), in the gas", "what_changes": "the central atom, M", "about": "These values are gathered from the members' own records, and the series may have further members that aren't given here. A pair of members is compared in the methods that have both. The methods disagree on it if two put it in opposite orders, each by more than any stated margin, and it's otherwise too close to tell if one is within that margin. Signs are counted likewise. A percentage is null where the mean size is within the margin. Agreement between methods doesn't show that they're right.", "quantities": [{"quantity": "the reaction's enthalpy at 298 K, in kJ/mol", "methods_and_checks": ["Single points, in Gaussian bases, on PBE0-D3(BJ) structures, with shared vibrational and spin–orbit terms. CCSD(T) is in a triple-zeta basis, with MP2's correction to quadruple zeta. A member may never have been made. The check that follows covers only the members that are marked as within it. On 16 measured enthalpies of reductive elimination (of H2, CH4, SiH4 or a halogen, mostly from groups 13 and 14), ωB97M-V is off by a mean of 11 kJ/mol (3.7%), and passes the marks that were set beforehand."], "members": [{"member": "ZnH(OtBu)", "ωB97M-V": 25.0, "PBE0-D3(BJ)": 23.8, "r²SCAN-D4": 48.4, "ωB97M(2)": 33.5, "CCSD(T)": 41.7}, {"member": "SeH(OtBu)", "ωB97M-V": 86.6, "PBE0-D3(BJ)": 96.3, "r²SCAN-D4": 101.3, "ωB97M(2)": 97.1, "CCSD(T)": 87.3}, {"member": "TeH(OtBu)", "note": "Te has a degenerate ground state, whose spin–orbit lowering (about 27 kJ/mol to first order) is treated only roughly, and may be missed in part or wholly. Every method shares that error.", "ωB97M-V": 36.3, "PBE0-D3(BJ)": 45.3, "r²SCAN-D4": 46.8, "ωB97M(2)": 47.2, "CCSD(T)": 40.9}], "agreement": {"margin": 4.0, "all methods": {"on_each_member's_sign": {"agree": 3, "disagree": 0}, "on_each_pair's_order": {"agree": 2, "disagree": 0, "too_close_to_tell": 1}}, "PBE0-D3(BJ) against ωB97M-V": {"on_each_member's_sign": {"agree": 3, "disagree": 0}, "on_each_pair's_order": {"agree": 3, "disagree": 0}, "mean_difference": 5.83, "mean_absolute_difference_as_percent_of_the_mean_size": 13.5, "mean_absolute_difference_in_changes_between_members_as_percent_of_their_mean_size": 17.7}, "r²SCAN-D4 against ωB97M-V": {"on_each_member's_sign": {"agree": 3, "disagree": 0}, "on_each_pair's_order": {"agree": 2, "disagree": 0, "too_close_to_tell": 1}, "mean_difference": 16.2, "mean_absolute_difference_as_percent_of_the_mean_size": 32.9, "mean_absolute_difference_in_changes_between_members_as_percent_of_their_mean_size": 20.9}, "ωB97M(2) against ωB97M-V": {"on_each_member's_sign": {"agree": 3, "disagree": 0}, "on_each_pair's_order": {"agree": 3, "disagree": 0}, "mean_difference": 9.97, "mean_absolute_difference_as_percent_of_the_mean_size": 20.2, "mean_absolute_difference_in_changes_between_members_as_percent_of_their_mean_size": 3.9}, "CCSD(T) against ωB97M-V": {"on_each_member's_sign": {"agree": 3, "disagree": 0}, "on_each_pair's_order": {"agree": 2, "disagree": 0, "too_close_to_tell": 1}, "mean_difference": 7.33, "mean_absolute_difference_as_percent_of_the_mean_size": 14.9, "mean_absolute_difference_in_changes_between_members_as_percent_of_their_mean_size": 26.0}}}, {"quantity": "the saddle point's enthalpy over the separate reactants at 298 K, in kJ/mol", "methods_and_checks": ["Single points, in Gaussian bases, on PBE0-D3(BJ) structures, with shared vibrational and spin–orbit terms. CCSD(T) is in a triple-zeta basis, with MP2's correction to quadruple zeta. A member may never have been made. The check that follows covers only the members that are marked as within it. A check on 9 measured activation energies (of β-hydride elimination from alkyls of B, Al and Ga, and of the decay of SiH4, Si2H6 and GeH4) missed its marks, as only 5 gave a saddle in PBE0. With ωB97M-V added for such saddles, 9 of the same cases give one, and ωB97M-V is off by a mean of 10 kJ/mol (6.3%), and most on Si2H6, whose saddle lies under its products. Its changes between like molecules are 83% off, and too few are clear for a verdict."], "members": [{"member": "ZnH(OtBu)", "ωB97M-V": 271.9, "PBE0-D3(BJ)": 255.2, "r²SCAN-D4": 248.4, "ωB97M(2)": 269.9, "CCSD(T)": 256.9}, {"member": "SeH(OtBu)", "note": "The saddle is a singlet, and leads to products of that spin or to their complex. Reaching the triplet product needs a change of spin, and a saddle in that spin may lie lower.", "ωB97M-V": 166.7, "PBE0-D3(BJ)": 161.0, "r²SCAN-D4": 153.5, "ωB97M(2)": 163.1, "CCSD(T)": 159.7}, {"member": "TeH(OtBu)", "note": "The saddle is a singlet, and leads to products of that spin or to their complex. Reaching the triplet product needs a change of spin, and a saddle in that spin may lie lower. Te has a degenerate ground state, whose spin–orbit lowering (about 27 kJ/mol to first order) is treated only roughly, and may be missed in part or wholly. Every method shares that error.", "ωB97M-V": 162.5, "PBE0-D3(BJ)": 153.8, "r²SCAN-D4": 146.1, "ωB97M(2)": 156.8, "CCSD(T)": 153.6}], "agreement": {"margin": 4.0, "all methods": {"on_each_member's_sign": {"agree": 3, "disagree": 0}, "on_each_pair's_order": {"agree": 3, "disagree": 0}}, "PBE0-D3(BJ) against ωB97M-V": {"on_each_member's_sign": {"agree": 3, "disagree": 0}, "on_each_pair's_order": {"agree": 3, "disagree": 0}, "mean_difference": -10.4, "mean_absolute_difference_as_percent_of_the_mean_size": 5.2, "mean_absolute_difference_in_changes_between_members_as_percent_of_their_mean_size": 10.1}, "r²SCAN-D4 against ωB97M-V": {"on_each_member's_sign": {"agree": 3, "disagree": 0}, "on_each_pair's_order": {"agree": 3, "disagree": 0}, "mean_difference": -17.7, "mean_absolute_difference_as_percent_of_the_mean_size": 8.8, "mean_absolute_difference_in_changes_between_members_as_percent_of_their_mean_size": 9.4}, "ωB97M(2) against ωB97M-V": {"on_each_member's_sign": {"agree": 3, "disagree": 0}, "on_each_pair's_order": {"agree": 3, "disagree": 0}, "mean_difference": -3.77, "mean_absolute_difference_as_percent_of_the_mean_size": 1.9, "mean_absolute_difference_in_changes_between_members_as_percent_of_their_mean_size": 3.4}, "CCSD(T) against ωB97M-V": {"on_each_member's_sign": {"agree": 3, "disagree": 0}, "on_each_pair's_order": {"agree": 3, "disagree": 0}, "mean_difference": -10.3, "mean_absolute_difference_as_percent_of_the_mean_size": 5.1, "mean_absolute_difference_in_changes_between_members_as_percent_of_their_mean_size": 7.3}}}]}